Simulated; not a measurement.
{"formula": "MgAlVS4", "space_group": "Imma", "property": "magnetic ground state among collinear orders", "method": {"name": "r²SCAN", "program": "dft", "known_error": "On insulators without a U in our tests, it told rightly whether a magnet has a net moment or is an antiferromagnet in 124 of 135, missed measured ordered moments by 0.4 μB on average, and gave an order to 9 of 22 that really have none. Its competing phases and elements may have used any of our builds. Put on one zero, their energies agreed within 0.13 meV per atom in nine of ten, but about one magnetic run in fifty ended in another state."}, "notes": ["The moments are spins alone, and a site's is that within a sphere whose radius is about 0.4 of its atom's shortest bond.", "A label such as S1 counts that element's sites, in the structure's order."], "caution": "Some of these results are doubtful; see the notes after them.", "structure": {"cell": {"a": 7.127, "b": 7.147, "c": 10.489}, "sites": [["Mg", "4e", 0, 0.25, 0.6221], ["Al", "4a", 0, 0, 0], ["V", "4c", 0.25, 0.25, 0.25], ["S", "8h", 0, 0.0161, 0.2329], ["S", "8i", 0.2269, 0.25, 0.0132]], "relaxed_in": "r²SCAN", "starting_structure": "a calculated one from the Alexandria database"}, "values": {"magnetic_order": "antiferromagnetic", "kind_of_order_is_decided_in_this_method": true, "net_moment_μB_per_formula_unit": 0.0, "site_moments_μB": {"V": [1.74, -1.74], "S1": [0.05, -0.05]}, "list_of_orders": [{"order": "the ground state's order (spins opposed in none of the V–V pairs at 3.56 Å and all at 6.35 Å)", "energy_meV_per_magnetic_atom": -8.8}, {"order": "spins opposed in none of the V–V pairs at 3.56 Å and half at 6.35 Å", "energy_meV_per_magnetic_atom": -6.5}, {"order": "spins opposed in all of the V–V pairs at 3.56 Å and none at 6.35 Å", "energy_meV_per_magnetic_atom": -5.7}, {"order": "spins opposed in all of the V–V pairs at 3.56 Å and half at 6.35 Å", "energy_meV_per_magnetic_atom": -5.3}, {"order": "parallel spins", "energy_meV_per_magnetic_atom": 0}]}, "ground_state": {"method": "r²SCAN", "program": "dft", "energy_above_hull_meV_per_atom": 38}, "notes_on_the_results": {"notes": ["By their coarse meshes of k-points, the list's energies can be several meV off.", "Spins are parallel out to 3.56 Å, and opposed in all of the V–V pairs at 6.35 Å and in none at 7.13 Å. The spins form alternating (001) layers, 5.2 Å apart.", "This is the lowest state found from nine collinear starts. The list's distances and energies, per V, are from rougher runs with fewer k-points, on the structure relaxed from parallel spins. With the full k-points, and relaxed only where that promised a gain, this state lies 8.8 meV per V below parallel spins. Relaxing this order promised next to no gain, so its structure is the one to which the parallel start relaxed. In rougher runs, whose k-points may differ, another magnetic order lies only 3.7 meV per V above the one that is given, and has a gap in r²SCAN that is about 0.3 eV wider. The list leaves out further states, from −5.0 up.", "Calculated moments can open a gap as narrow as this crystal's in one that is really a metal, as r²SCAN's do in TaSe₂, though a real gap may also be wider."]}}